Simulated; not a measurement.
{"formula": "CrCmS3", "space_group": "Pnma", "property": "refractive index and optical absorption", "method": {"name": "r²SCAN by independent particles, moved to HSE06's gap, without excitons, local fields, phonons or spin–orbit coupling", "program": "dft", "known_error": "We have no test on magnets, and in our tests on 54 other crystals with direct gaps over 1.2 eV, it missed the refractive index measured below the gap by 3% on average."}, "notes": ["In a magnet one shift for all transitions is crude, and those within an ion's own shell, which colour many such crystals, are missing. If p, d or f levels of Cm form a band edge, spin–orbit coupling mixes them, which can brighten a weak or forbidden transition, though not one that parity forbids, and can shrink the spread between polarisations. r²SCAN misplaces the f levels of Cm, so the transitions from or to them are unreliable.", "HSE06 can open a false gap in a magnetic chalcogenide, pnictide or intermetallic compound of V, Cr, Fe, Co or Ni that is really a metal, or make a real gap far too wide: in one of our tests three times the measured one.", "The onsets share the error of HSE06's gap. We have no test on such magnets, and in our tests on four magnetic dioxides of actinides HSE06 missed the measured gap by 0.3 eV on average.", "The remaining notes are on the crystal's structure and ground state.", "Nearly all the compounds of Cm from which the hull is built are copies of like elements' compounds, so a missing competing phase is likelier than usual.", "r²SCAN can choose the wrong magnetic order, or give one to a crystal that really has none."], "caution": "Some of these results are doubtful; see the notes after them.", "structure": {"cell": {"a": 7.694, "b": 3.743, "c": 13.008}, "sites": [["Cr", "4c", 0.1555, 0.25, 0.0514], ["Cm", "4c", 0.408, 0.25, 0.8285], ["S", "4c", 0.0164, 0.25, 0.889], ["S", "4c", 0.1614, 0.25, 0.494], ["S", "4c", 0.3074, 0.25, 0.2106]], "relaxed_in": "r²SCAN", "starting_structure": "a guess, made by putting other elements into another crystal's structure, with its cell estimated from like compounds, by learned potentials and a fit to DFT's volumes"}, "values": {"refractive_index_at_long_wavelengths": 3.16, "electronic_permittivity": 9.98, "refractive_index_at_589_nm": 3.85, "refractive_index_at_589_nm_by_polarisation": {"along a": 3.9, "along b": 3.97, "along c": 3.69}, "birefringence_at_long_wavelengths": 0.168, "birefringence_at_589_nm": 0.285, "abbe_number": null, "onset_of_direct_absorption_at_1_per_μm_eV": 1.73, "onset_above_band_gap_eV": 0.54, "onset_of_direct_absorption_at_10_per_μm_eV": 2.13, "direct_absorption_at_589_nm_per_μm": 9.3, "efficiency_of_an_ideal_solar_cell_0.5_μm_thick_by_direct_absorption_percent": 21.2}, "ground_state": {"method": "r²SCAN", "program": "dft", "energy_above_hull_meV_per_atom": 0, "magnetic_order": "antiferromagnetic"}, "notes_on_the_results": {"notes": ["Every transition is moved up by 0.39 eV, which makes the least direct gap 1.18 eV, as in HSE06. That is also its band gap.", "The transition across r²SCAN's least direct gap, at Γ, is forbidden or nearly so: its Kane energy 2|p|²/m is under 0.01 eV. The first transition at that point whose mean Kane energy is 1 eV or more lies 0.58 eV higher.", "Direct absorption that is under 1 per μm, but can still matter in a thick piece, begins at the least direct gap of 1.18 eV.", "Some polarisation reaches 1 per μm at 1.45 eV, and at 1.79 eV all of them do, a spread of 0.34 eV. By axis, it is first reached at 1.45 eV along a, 1.71 eV along b and 1.79 eV along c. In between, the strongest absorption falls back to 0.92 per μm, at 1.70 eV.", "Up to 8 eV, the mean ε₂, smoothed by 0.1 eV, has peaks of 10 at 4.2 eV and 9.0 at 6.0 eV.", "Light of 589 nm lies above the direct gap, so the index there is the real part of a complex one, which we haven't tested and which can change fast with the wavelength. The mean index rises by 0.2773 from 656 to 486 nm, for an Abbe number of 10.3, which doesn't count, since the crystal absorbs at or near those wavelengths.", "Sunlight (AM1.5G) offers 40.9 mA/cm² above the band gap of 1.18 eV, of which a film 500 nm thick on a mirror, with no reflection at its front, absorbs 26.3. With only the radiative loss of a perfect absorber with that gap, a film's efficiency would be 21.2%.", "The remaining notes are on the crystal's structure and ground state.", "Without a U, the gap in r²SCAN of a compound with moments on an open d shell can be several times too narrow."]}, "run_times": {"this_property": ["HSE06 single point with band energies, 2 runs (20 atoms, 24 k-points, bands at 2 k-points, spin-polarised): 6.8 to 8.0 min each on 16 vCPUs (Intel Xeon).", "PBEsol+U single point, 6 runs (20 atoms, 8 k-points, spin-polarised): 25 to 32 s each on 4 vCPUs (Intel Xeon), summing to 2.8 min.", "PBEsol+U search for the lowest filling of the orbitals (20 atoms, 8 k-points, spin-polarised, light settings): 84 s on 4 vCPUs (Intel Xeon).", "r²SCAN single point with independent-particle optics, 2 runs (20 atoms, 120 k-points, spin-polarised): 2.7 min (1 k-point for the optics, 96 empty bands) and 24 min (142 empty bands, k·p interpolation between the k-points) on 16 vCPUs (Intel Xeon).", "Together these used 11 vCPU-hours."]}}